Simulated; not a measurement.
{"formula": "GaUCl5", "space_group": "C2/c", "property": "refractive index and optical absorption", "method": {"name": "r²SCAN+U by independent particles, moved to HSE06's gap, without excitons, local fields, phonons or spin–orbit coupling", "program": "dft", "known_error": "We have no test on magnets, and in our tests on 54 other crystals with direct gaps over 1.2 eV, it missed the refractive index measured below the gap by 3% on average."}, "notes": ["In a magnet one shift for all transitions is crude, and those within an ion's own shell, which colour many such crystals, are missing. With uranium, spin–orbit coupling could lower the edge by anything from almost nothing to about 1.2 eV, and no value from this spectrum is corrected for that. If p, d or f levels of uranium form a band edge, spin–orbit coupling mixes them, which can brighten a weak or forbidden transition, though not one that parity forbids, and can shrink the spread between polarisations. r²SCAN+U misplaces the f levels of uranium, so the transitions from or to them are unreliable.", "Spin–orbit coupling, which is left out, splits a partly filled f shell, and may change the gap and this spectrum markedly.", "The onsets share the error of HSE06's gap. We have no test on such magnets, and in our tests on four magnetic dioxides of actinides HSE06 missed the measured gap by 0.3 eV on average.", "Coordinates of k are in the reciprocal axes of the conventional cell.", "The remaining notes are on the crystal's structure and ground state.", "The ground state's moments on uranium are the spins alone, without the orbital moments that spin–orbit coupling brings. The real moments on uranium, and their order, may be quite different, or they may vanish.", "In our tests on UO₂, CeO₂ and CeF₃, the gap in r²SCAN+U was about 1 to 3 eV too narrow (against the measured gaps in Chen and Kaltsoyannis, J. Phys. Chem. C 126, 11426, 2022; Lukens et al., Chemical Science, 2023; and Itoh et al., Journal of Luminescence, 2009).", "r²SCAN+U can choose the wrong magnetic order, or give one to a crystal that really has none."], "caution": "Some of these results are doubtful; see the notes after them.", "structure": {"cell": {"a": 11.837, "b": 8.501, "c": 10.355, "beta": 114.9}, "sites": [["Ga", "4e", 0, 0.4945, 0.25], ["U", "4a", 0, 0, 0], ["Cl", "4e", 0, 0.1061, 0.25], ["Cl", "8f", 0.0731, 0.2833, 0.9704], ["Cl", "8f", 0.2271, 0.089, 0.6378]], "relaxed_in": "r²SCAN+U (U = 1 eV on uranium)", "starting_structure": "a calculated one from the Alexandria database"}, "values": {"refractive_index_at_long_wavelengths": 1.81, "electronic_permittivity": 3.28, "refractive_index_at_589_nm": 1.86, "refractive_index_at_589_nm_by_polarisation": {"at 9° from c": 1.8, "along b": 1.88, "nearly perpendicular to the bc plane": 1.92}, "birefringence_at_long_wavelengths": 0.102, "birefringence_at_589_nm": 0.12, "abbe_number": 19, "onset_of_direct_absorption_at_1_per_μm_eV": 3.39, "onset_above_band_gap_eV": 0.44, "onset_of_direct_absorption_at_10_per_μm_eV": 3.99, "direct_absorption_at_589_nm_per_μm": 0, "efficiency_of_an_ideal_solar_cell_0.5_μm_thick_by_direct_absorption_percent": 2.5}, "ground_state": {"method": "r²SCAN+U", "program": "dft", "energy_above_hull_meV_per_atom": 160, "magnetic_order": "ferromagnetic", "kind_of_order_is_decided_in_this_method": false}, "notes_on_the_results": {"notes": ["Every transition is moved up by 1.24 eV, which makes the least direct gap 2.95 eV, as in HSE06. That is also its band gap.", "The transition across r²SCAN+U's least direct gap, at the zone-boundary point k = (1, 0, 0), is forbidden or nearly so: its Kane energy 2|p|²/m is under 0.01 eV. The first transition at that point whose mean Kane energy is 1 eV or more lies 2.08 eV higher.", "Direct absorption that is under 1 per μm, but can still matter in a thick piece, begins at the least direct gap of 2.95 eV.", "Some polarisation reaches 1 per μm at 3.06 eV, but from 3.16 to 3.35 eV none does, and only at 3.43 eV do they all. The first polarisation lies along b and the last along b, 0° apart. In between, the strongest absorption falls back to 0.34 per μm, at 3.30 eV.", "Up to 10 eV, the mean ε₂, smoothed by 0.1 eV, has 5 peaks, of which the lowest in energy and the most prominent are 0.44 at 3.6 eV, 0.87 at 4.1 eV, 1.6 at 4.9 eV and 4.6 at 7.6 eV.", "Sunlight (AM1.5G) offers 2.1 mA/cm² above the band gap of 2.95 eV, of which a film 500 nm thick on a mirror, with no reflection at its front, absorbs 1.0. With only the radiative loss of a perfect absorber with that gap, a film's efficiency would be 2.5%.", "A weaker band lies below the main absorption, and the onset at 1 per μm may be either's.", "The remaining notes are on the crystal's structure and ground state.", "The magnetic order is undecided, since the lowest states are too close to rank with confidence.", "The gap depends on the order: in r²SCAN+U and on the same k-points, another state, with opposed spins and no net moment, has a gap that is 0.08 eV wider."]}, "run_times": {"this_property": ["HSE06 single point with band energies, 2 runs (14 atoms, 18 k-points, bands at 4 k-points, spin-polarised): 18 to 37 min each on 16 vCPUs (Intel Xeon).", "PBEsol+U single point, 2 runs (14 atoms, 9 k-points, spin-polarised): 18 s to 3.2 min each on 4 vCPUs (Intel Xeon).", "PBEsol+U search for the lowest filling of the orbitals (14 atoms, 9 k-points, spin-polarised, light settings): 4.8 min on 4 vCPUs (Intel Xeon).", "r²SCAN+U single point with independent-particle optics, 2 runs (14 atoms, 96 k-points, spin-polarised): 2.2 min (1 k-point for the optics, 53 empty bands) and 16 min (105 empty bands, k·p interpolation between the k-points) on 16 vCPUs (Intel Xeon).", "Together these used 20 vCPU-hours."]}}